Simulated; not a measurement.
{"formula": "ZrRhSb", "space_group": "F-43m", "property": "point defect", "of": {"defect": "Sb vacancy"}, "method": {"name": "r²SCAN supercell at one k-point, searched from several starting structures in PBEsol, corrected for its size, and set against HSE06's band edges", "program": "VASP 6.6.1, with our DFT code for the band edges and the permittivity, and pydefect 0.10.1 for the correction"}, "notes": ["The remaining notes are on the crystal's structure and ground state.", "The gap in r²SCAN is typically 20 to 30% too narrow, by our tests."], "caution": "Some of these results are doubtful; see the notes after them.", "values": {"host_band_gap_eV": 1.54, "stable_charges": [1, 0, -1, -2, -3], "transition_levels": [{"charges": "+1/0", "above_valence_band_eV": 0.65, "below_conduction_band_eV": 0.89}, {"charges": "0/-1", "above_valence_band_eV": 0.81, "below_conduction_band_eV": 0.73}, {"charges": "-1/-2", "above_valence_band_eV": 0.97, "below_conduction_band_eV": 0.57}, {"charges": "-2/-3", "above_valence_band_eV": 1.31, "below_conduction_band_eV": 0.23}], "formation_energy_with_fermi_level_at_valence_band_top_eV": {"+3": 4.16, "+2": 3.57, "+1": 3.22, "0": 3.87, "-1": 4.68, "-2": 5.65, "-3": 6.96}, "formation_energy_with_fermi_level_in_mid_gap_eV": 3.87, "growth_for_these_energies": {"favours_the_defect": "most", "chemical_potentials_from_elements_at_0_K_eV": {"Sb": -1.67}, "in_equilibrium_with": ["solid ZrRh from the Materials Project"]}, "opposite_growth": {"chemical_potentials_from_elements_at_0_K_eV": {"Sb": -0.07}, "in_equilibrium_with": ["solid RhSb₃ from the Materials Project", "solid ZrSb₂ from the Materials Project"], "adds_to_formation_energy_eV": 1.6}, "unpaired_electrons": {"+1": 0, "0": 1, "-1": null, "-2": 3, "-3": 2}, "capture_of_a_carrier": {"charge_before": -1, "captures": "hole", "zero_phonon_line_eV": 0.81, "relaxation_energy_eV": 0.09, "mean_phonon_energy_meV": null, "huang_rhys_factor": null, "classical_barrier_to_nonradiative_capture_eV": null, "emission_peak_if_radiative_eV": 0.72, "emission_width_at_300_K_eV": 0.16}}, "structure": {"cell": {"a": 6.296}, "sites": [["Zr", "4a", 0, 0, 0], ["Rh", "4c", 0.25, 0.25, 0.25], ["Sb", "4b", 0.5, 0.5, 0.5]], "relaxed_in": "r²SCAN", "starting_structure": "a calculated one from the Materials Project"}, "ground_state": {"method": "r²SCAN", "program": "our DFT code", "energy_above_hull_meV_per_atom": 0, "magnetic_order": "none"}, "notes_on_the_results": {"notes": ["Charges from +3 to −3 were calculated, in a supercell of 48 atoms whose images lie 10.9 Å apart. There, at one mean-value k-point, away from Γ, VASP relaxed 17 defect structures with PBEsol, and then, with r²SCAN, the best at each charge that the defect held. A relaxation stops, often at its first step in the second functional, once it is predicted to gain under 4 meV more in the first or 8 meV in the second, and that gain is counted. One that runs out of steps may have up to 50 meV left. The size correction (after Kumagai and Oba) uses a static permittivity of 22.", "Aligned by the mean electrostatic potential, HSE06's valence-band top lies 0.20 eV below r²SCAN's, and its conduction-band bottom 0.01 eV above r²SCAN's, whose gap is 1.32 eV with the supercell's settings. These values leave out spin–orbit coupling, which narrows the ground state's gap by 0.05 eV. Unless it is said below, a deep level stays put while those edges move, so its depth changes by that edge's shift.", "At a charge of +1, its 4 nearest Rh (at first 2.73 Å away) move about 0.05 Å outwards, and its 6 nearest Zr (at first 3.15 Å away) move by under 0.05 Å on average. At a charge of 0, with one unpaired electron and 71% of the atoms' spin on six Zr, its 4 nearest Rh (at first 2.73 Å away) move about 0.05 Å outwards, and its 6 nearest Zr (at first 3.15 Å away) move by under 0.05 Å on average. At a charge of −1, with two unpaired electrons and 65% of the atoms' spin on five Zr, its 4 nearest Rh (at first 2.73 Å away) move about 0.05 Å outwards, and its 6 nearest Zr (at first 3.15 Å away) move about 0.05 Å inwards. At a charge of −2, with three unpaired electrons and 69% of the atoms' spin on six Zr, its 4 nearest Rh (at first 2.73 Å away) move about 0.1 Å outwards, and its 6 nearest Zr (at first 3.15 Å away) move about 0.05 Å inwards. At a charge of −3, with two unpaired electrons and 69% of the atoms' spin on six Zr, its 4 nearest Rh (at first 2.73 Å away) move about 0.1 Å outwards, and its 6 nearest Zr (at first 3.15 Å away) move about 0.1 Å inwards.", "At a charge of −1 the defect can capture a hole from the valence-band top, which frees 0.81 eV. The atoms then move, by 1.5 amu^½ Å in mass-weighted distance, and give 0.09 eV to phonons, so the emission peaks at 0.72 eV. Of that relaxation, 0.03 eV is the correction for the cell's size, mostly for the ions' polarisation beyond it. The motion and its forces are only those within the cell. They relax too little within the cell for the phonons' energy to be told from noise, but by a classical estimate the band is 0.16 eV wide at half its height at 300 K. As it came, that energy is 18 meV, for a Huang–Rhys factor of 5.0, which is only for information. The two states' parabolas cross 1.5 eV up, which is the classical barrier to capture without light. Any error in HSE06's gap passes into these energies. With so little relaxation the barrier can't be told from noise either. In our tests in GaN, this method's emission peaks were 0.15 to 0.9 eV too low.", "The spin isn't settled, since with no unpaired electrons the charge of −1 lies only about 0.06 eV higher than with two. That near the conduction-band bottom, and at so high a charge, (−2/−3) may not lie in the gap at all, given the error of the correction for the cell's size.", "At a charge of +3 and +2, where it isn't stable, the last carriers may be the band's own, which only so small a cell holds near the defect. The size correction reaches 1.6 eV, so the energy at a charge of −3 is less sure. The charges 0 and −1 are stable by 0.08 eV at most, which is within this method's error, so they may not all be stable. Each charge's spin was chosen at a k-point that splits degenerate levels, and in PBEsol unless another came close there, so a higher one may be the true one."], "on_the_method": {"known_error": "This sort of defect wasn't checked systematically, but donors' levels deeper than 0.1 eV were 0.4 eV from measured ones on average, and anion vacancies' 0.6 eV; formation energies were 0.5 eV off for Schottky and Frenkel pairs, nearly all in halides, and a like calculation of neutral oxygen vacancies was 0.8 eV off."}}, "run_times": {"this_property": ["Our DFT code, r²SCAN single point (3 atoms, 5×5×5 k-mesh): 5 s on 4 vCPUs (Intel Xeon).", "Our DFT code, HSE06 single point with band energies (3 atoms, 6×6×6 k-mesh, bands at 3 k-points): 20 s on 16 vCPUs (Intel Xeon).", "Our DFT code, r²SCAN single point with band energies (3 atoms, 7×7×7 k-mesh, bands at 4 k-points): 7 s on 4 vCPUs (Intel Xeon).", "Our DFT code, r²SCAN DFPT Γ-point phonons, permittivity and Born charges with their ground state (3 atoms, 6×6×6 k-mesh, further k-points of its own for the field's response): 19 s on 4 vCPUs (AMD EPYC).", "pydefect, finite-size charge corrections, 23 runs: 2 to 3 s each on 4 vCPUs, summing to 57 s.", "Its runs, timed or not, include those on the perfect crystal, and any on an element, but not those behind its hull of competing phases."]}}